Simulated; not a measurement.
{"formula": "Rb2FeTe2", "space_group": "Ibam", "property": "electric field gradients and quadrupole couplings", "method": {"name": "r²SCAN+rVV10", "program": "dft", "known_error": "In our tests on 74 crystals, none a known magnet or with a U, 83 quadrupole couplings lay typically 10% from the measured ones, but small ones can be far off, and in four salts with nearly degenerate d orbitals Fe's Mössbauer splittings were mostly 1.6 to 3 times too large."}, "notes": ["The gradients are for atoms at rest. Vzz is the tensor's principal value of largest size. A coupling is the size of eQVzz/h, for the isotope's tabulated quadrupole moment Q (Stone, IAEA, INDC(NDS)-0833, 2021).", "Spin–orbit coupling is left out, which can move the gradients at and beside Te. In our tests it moved some heavy elements' by next to nothing, and Bi's in Bi₂Se₃ by over half.", "The gradients are those of the magnetic state, whose order, uneven filling of the orbitals or slight distortion can give a site a gradient or an asymmetry that the structure's symmetry forbids. Where it makes a site's atoms differ, the largest is given. An NQR line leaves out the hyperfine field of that order, which would split it.", "The remaining notes are on the crystal's structure and ground state.", "Without a U, the gap in r²SCAN+rVV10 of a compound with moments on an open d shell can be several times too narrow.", "r²SCAN+rVV10 can choose the wrong magnetic order, or give one to a crystal that really has none.", "r²SCAN puts the magnetic metals Cr, Fe and Co too low in energy beside many of their compounds, so this crystal's energy above the hull may be too high."], "values": {"sites": {"Rb": {"Vzz_1e21_V_per_m2": -1.72, "asymmetry": 0.04, "Vzz_axis": "towards a neighbouring Te", "isotope": "87Rb", "quadrupole_coupling_size_MHz": 5.55, "highest_NQR_line_MHz": 2.77}, "Fe": {"Vzz_1e21_V_per_m2": -0.68, "asymmetry": 0.55}, "Te": {"Vzz_1e21_V_per_m2": -9.89, "asymmetry": 0.19}}}, "structure": {"cell": {"a": 7.583, "b": 14.556, "c": 6.778}, "sites": [["Rb", "8j", 0.1736, 0.3556, 0], ["Fe", "4a", 0, 0, 0.25], ["Te", "8j", 0.1873, 0.1026, 0]], "relaxed_in": "r²SCAN+rVV10", "starting_structure": "a calculated one from the Open Quantum Materials Database"}, "ground_state": {"method": "r²SCAN+rVV10", "program": "dft", "energy_above_hull_meV_per_atom": 16, "magnetic_order": "antiferromagnetic"}, "notes_on_the_results": {"notes": ["Among the atoms of Rb, Vzz lies along 2 different directions."]}, "run_times": {"this_property": ["r²SCAN+rVV10 single point with electric field gradients (20 atoms, 60 k-points, spin-polarised): 45 s on 16 vCPUs (Intel Xeon)."]}}